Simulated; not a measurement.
{"formula": "Cu2CdGeS4", "space_group": "Pmn2_1", "property": "large polarons", "method": {"name": "r²SCAN, by Fröhlich's model and Feynman's solution of it, from the band masses, the Born charges and the vibrations at Γ", "program": "dft", "known_error": "In our tests on six simple semiconductors and halides, the electrons' coupling lay within 20% of the value that follows from measurements in five (listed by Devreese, arXiv:cond-mat/0004497) and was half of it in CuCl (whose measured phonon we took from memory), and holes, edges of d or f bands and compounds of Pb, Bi or Po weren't tested."}, "notes": ["Masses are in electron masses, at the polar phonons' energy from each band edge, and α is the Fröhlich coupling. The model leaves out short-range forces, which can trap a carrier whatever its α.", "The remaining notes are on the crystal's structure and ground state.", "r²SCAN puts Cu's and Ag's filled d levels too high, so such a compound's gap is typically 0.6 to 1.1 eV too narrow, and can close."], "caution": "Some of these results are doubtful; see the notes after them.", "values": {"electron_frohlich_coupling": 0.256, "electron_polaron_binding_meV": 8.1, "electron_polaron_mass_m_e": 0.17, "hole_frohlich_coupling": 0.586, "hole_polaron_binding_meV": 19, "hole_polaron_mass_m_e": 0.94, "mean_longitudinal_polar_phonon_meV": 32}, "structure": {"cell": {"a": 7.698, "b": 6.536, "c": 6.294}, "sites": [["Cu", "4b", 0.2492, 0.172, 0], ["Cd", "2a", 0, 0.3423, 0.4983], ["Ge", "2a", 0, 0.6776, 0.9958], ["S", "2a", 0, 0.3451, 0.9027], ["S", "2a", 0, 0.7047, 0.3523], ["S", "4b", 0.2304, 0.8449, 0.8629]], "relaxed_in": "r²SCAN", "starting_structure": "a measured one from the Crystallography Open Database"}, "ground_state": {"method": "r²SCAN", "program": "dft", "energy_above_hull_meV_per_atom": 0, "magnetic_order": "none"}, "notes_on_the_results": {"notes": ["ε∞ is 7.84 and ε₀ is 10.3, and 1/ε∞ − 1/ε₀, as a mean over directions, is 0.0304. The longitudinal polar modes that screen most lie between 12 and 49 meV. One mean stands for them only roughly.", "Electrons, at Γ: the conductivity mass is 0.16, and α uses ⟨√m⟩² = 0.15. Summed over the polar modes, α is 0.26, and with a mean phonon of 32 meV the length √(ħ/2mω) is 28.0 Å. The polaron is bound by 8.1 meV, and its mass is 0.17.", "Holes, at Γ: the conductivity mass is 0.81, and α uses ⟨√m⟩² = 0.89. Summed over the polar modes, α is 0.59, and with a mean phonon of 32 meV the length √(ħ/2mω) is 11.5 Å. The polaron is bound by 19.1 meV, and its mass is 0.94. With the band's anisotropy, the coupling adds to the polaron's mass, to first order, as α = 0.86 would in a round band. By direction and band, the masses run from about 0.20 to 2.0 or more, so one mass stands for them only roughly.", "Each band within 0.12 eV of an edge is calculated out to 0.4 Å⁻¹ from it, and interpolated smoothly between the calculated directions. The conductivity mass is from the carriers' mean squared speed in those bands, by Boltzmann's weights. Their kT is set to two fifths of the phonons' energy, so that a parabolic band's current would be carried at that energy.", "For the coupling and the range of masses, a band is taken as a parabola in each direction, which understates α and the polaron's mass where it flattens further out. Where it doesn't reach the phonons' energy, the parabola is fitted where it comes nearest to that, and is rough. In the coupling, a split-off band counts by its Boltzmann factor at 300 K, or is left out if it's over 0.04 eV away and flat in some direction. A polaron's mass is the conductivity mass times the factor that Feynman's whole solution gives for the ellipsoid that best fits its band.", "With so narrow a calculated gap, ε∞ and a light band's mass can be far off, and the polarons' values with them."]}, "run_times": {"this_property": ["r²SCAN DFPT Γ-point phonons, permittivity and Born charges with their ground state (16 atoms, 72 k-points, 1,440-point k-mesh for the field's response in a reduced basis): 12 min on 16 vCPUs (AMD EPYC).", "r²SCAN single point with band energies (16 atoms, 72 k-points, bands at 56 k-points): 26 s on 16 vCPUs (Intel Xeon).", "Together these used 3.2 vCPU-hours."]}}